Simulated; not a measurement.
{"formula": "Ba3ScTe5", "space_group": "P6_3/mcm", "property": "surface energy and work function", "of": {"face": "(0 0 0 1)", "termination": "half a plane of ScTe2, with Ba3Te3 at 1.73 Å beneath it as cut"}, "method": {"name": "r²SCAN+rVV10 on a slab", "program": "dft", "known_error": "In our r²SCAN tests, work functions were 0.2 eV too low on average and up to 0.7 (37 faces of 16 crystals), and five elements' mean surface energies within 21% of measurement; compounds' are untested."}, "notes": ["The surface stress is rough: in our test on one face of a metal, it went from 0.8 to 1.9 N/m with the mesh and the thickness.", "The cut leaves half of one plane on each side, and a face that ends in a whole plane can have very different values.", "The cut breaks 13.5 Ba–Te (3.58 to 3.79 Å), 3.4 Sc–Te (2.96 Å), 2.2 Te–Te (3.46 Å) and 1.1 Sc–Sc (3.46 Å) bonds per nm², for the two new faces together.", "The slab is bare and stoichiometric. A learned potential (PET-OMat) chose its cut and starting positions, from which r²SCAN+rVV10 relaxed it, with its middle held. A reconstruction may have been missed, and no other thickness was tried.", "The values leave out spin–orbit coupling."], "caution": "Some of these results are doubtful; see the notes after them.", "structure": {"cell": {"a": 10.137, "c": 6.92}, "sites": [["Ba", "6g", 0.388, 0, 0.25], ["Sc", "2b", 0, 0, 0], ["Te", "4d", "1/3", "2/3", 0], ["Te", "6g", 0.7637, 0, 0.25]], "relaxed_in": "r²SCAN+rVV10", "starting_structure": "a calculated one from the Open Quantum Materials Database", "slab": {"atoms": 72, "thickness_A": 13.8, "surface_cell": {"a": 10.14, "b": 17.56, "gamma": 90.0}}}, "values": {"surface_energy_J_per_m2": 0.64, "work_function_eV": null, "tensile_surface_stress_averaged_over_directions_N_per_m": -0.3, "outer_atoms_move_out_from_slab_middle_A": {"Sc": -0.38, "Te": -0.45}}, "ground_state": {"method": "r²SCAN+rVV10", "program": "dft", "energy_above_hull_meV_per_atom": 0, "magnetic_order": "none"}, "notes_on_the_results": {"notes": ["The crystal has next to no gap, but the slab has one of 0.63 eV, and its Fermi level is taken at the middle of that. So its levels are unreliable, and aren't given as values.", "Another cut of this face gives 0.66 J/m², as the mean of its two sides."]}, "run_times": {"this_property": ["The learned potential PET-OMat, first guess at the structure, which DFT may not use (18 atoms): 15 s on 4 vCPUs (AMD EPYC).", "The learned potential PET-OMat, screening and relaxations of candidate slabs, 3 runs (at most 112 atoms): from 45 s (1 face) to 3.5 min (12 faces) on 16 vCPUs (Intel Xeon), summing to 5.3 min.", "r²SCAN+rVV10 relaxation in a fixed cell, 5 runs (cell with vacuum): from 39 s (36 atoms, 16 k-points, 5 steps) to 4.0 min (72 atoms, 8 k-points, 6 steps) on 16 vCPUs (AMD EPYC), summing to 9.4 min.", "r²SCAN+rVV10 single point, 10 runs: from 19 s (18 atoms, 360 k-points) to 3.1 min (72 atoms, 18 k-points, cell with vacuum) on 16 vCPUs (AMD EPYC), summing to 13 min.", "r²SCAN+rVV10 single point with band energies, 4 runs (cell with vacuum): from 52 s (36 atoms, 36 k-points, bands at 6 k-points) to 5.2 min (72 atoms, 18 k-points, bands at 9 k-points) on 16 vCPUs (AMD EPYC), summing to 12 min.", "Together these used 11 vCPU-hours.", "These runs were for 5 cuts of its faces together."]}}